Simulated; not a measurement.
{"material": "amorphous Ga₅₆In₃₄Sn₁₀ oxide", "family": "amorphous oxide semiconductors", "design": {"base": "Ga", "second": "In", "second_percent": 34, "third": "Sn", "third_percent": 10, "fourth": null, "fourth_percent": 0}, "nominal_atomic_percent": {"Ga": 21.96, "In": 13.33, "O": 60.78, "Sn": 3.92}, "method": "One cell of this glass, which learned potentials quenched from the melt and DFT then relaxed. One cell's values scatter about the glass's. Springs kept the hot anions from pairing. So fast a quench leaves more disorder than a real glass has, and the composition may really crystallise or unmix. VASP then calculated the cells in r²SCAN+rVV10 at one k-point, without spin. A cell counts as relaxed if no force is over 0.15 eV/Å. A learned potential proposes how the ions follow a strain or a field, and directions in which it slides are pinned. That can leave one cell's modulus a fifth too high. The moduli are Voigt's averages, an upper bound. Neighbours are counted within 1.32 times the cation's usual distance to its three nearest anions, and their means are over the cations. The mean bond length averages each kind of bond's median. The formation energy is from the elements' crystals and molecules, whose runs had their own cutoff and k-meshes, with no correction. The electrons' responses are plain r²SCAN's. ε∞ is from our DFT code, by perturbation theory on a 3×3×3 mesh, with the cells as VASP had relaxed them. The ions' part of κ is VASP's, with Born charges from a finite field at one k-point. The spectrum is VASP's, of independent electrons on a 3×3×3 mesh, with the empty bands raised by HSE06's shift. Tauc's line is fitted where α is 30,000 to 200,000 per cm, and no gap is given where it ends well below the cells' lowest transitions. The index is at 633 nm, from our DFT code's ε∞, with that spectrum's dispersion.", "check_against_measurements": {"summary": "Against measurements on dense films and bulk glasses of oxides and oxynitrides, this method's mean error, and its root-mean-square error in a change, were: density 1% low and 5% (45 cases); Young's modulus 18% low and 21% (29 cases); index 1% high and 3% (34 cases); dielectric constant κ 3% low and 37% (76 cases); Tauc gap 13% low and 23% (31 cases, and 1 with no value). Over amorphous materials of all sorts, they were 1% high and 2% for 50 bond lengths, and 1% high and 13% for 53 coordination numbers. No formation energy or thermal conductivity was compared. Those cases had ε∞ from VASP's finite field at one k-point, so the index and κ with our DFT code's ε∞ haven't been compared with measurements.", "properties": {"density": {"bar": "met", "least_change_taken_as_resolved": "12%"}, "Young's modulus": {"bar": "missed, with an error in a change of 21% (23% among films), against a bar of 11% and 64% for predicting no change", "least_change_taken_as_resolved": "26%"}, "refractive index": {"bar": "missed, with an error in a change of 4.1% among films, against a bar of 3.5% and 19% for predicting no change", "least_change_taken_as_resolved": "7%"}, "dielectric constant κ": {"bar": "missed, with an error in a change of 37% (45% among films), against a bar of 15% and 90% for predicting no change", "least_change_taken_as_resolved": "57%"}, "mean bond length": {"bar": "missed, with an error in a change of 2.7% among films, against a bar of 2% and 22% for predicting no change", "least_change_taken_as_resolved": "4%"}, "mean coordination number": {"bar": "missed, with an error in a change of 13% (15% among films), against a bar of 10% and 69% for predicting no change", "least_change_taken_as_resolved": "17%"}}}, "atoms_in_the_cell": {"Ga": 22, "In": 14, "O": 62, "Sn": 4}, "density_g_per_cm3": 6.175, "youngs_modulus_gpa": 131.295, "mean_coordination": 5.2, "mean_bond_length_angstrom": 2.031, "formation_energy_ev_per_atom": -1.903, "static_dielectric_constant": 13.594, "refractive_index": 2.067, "bulk_modulus_gpa": 106.741, "shear_modulus_gpa": 50.693, "electronic_dielectric_constant": 4.089, "hse06_gap_between_levels_at_gamma_ev": 2.372, "failures": [], "structure_from_the_learned_potential": {"cubic_cell_side_angstrom": 10.763, "positions_angstrom": {"Ga": [[6.096, 8.737, 0.782], [5.454, 8.128, 3.902], [10.304, 5.635, 5.878], [10.728, 1.842, 3.486], [4.656, 6.26, 6.584], [2.378, 4.29, 5.311], [1.675, 6.106, 2.923], [5.861, 0.631, 9.422], [10.623, 3.006, 6.912], [6.173, 5.088, 2.015], [10.405, 8.084, 8.045], [8.174, 3.125, 3.802], [9.0, 9.192, 1.04], [3.218, 8.498, 1.092], [7.908, 1.235, 1.138], [9.317, 0.301, 9.061], [7.088, 3.37, 10.081], [2.278, 1.315, 5.389], [9.585, 4.401, 1.364], [4.882, 10.396, 5.955], [10.381, 0.111, 6.193], [0.433, 9.219, 3.246]], "In": [[7.766, 10.203, 3.811], [8.284, 6.9, 3.34], [7.535, 4.917, 6.728], [4.19, 5.443, 10.464], [2.147, 10.758, 8.516], [3.966, 0.07, 2.945], [7.994, 6.271, 9.9], [5.424, 3.011, 4.876], [2.166, 8.312, 5.623], [7.367, 8.555, 6.825], [1.349, 0.139, 0.875], [4.474, 2.795, 7.769], [4.235, 8.554, 8.92], [1.848, 5.879, 8.126]], "O": [[6.456, 2.341, 8.453], [8.137, 5.41, 1.94], [7.448, 4.673, 8.781], [2.637, 8.992, 7.538], [9.318, 8.766, 2.983], [1.226, 1.104, 6.875], [7.747, 7.926, 0.341], [6.434, 6.677, 6.83], [3.721, 3.507, 9.542], [7.26, 8.273, 4.676], [9.568, 4.552, 7.188], [8.746, 5.768, 4.982], [5.611, 10.097, 4.231], [1.09, 1.252, 9.829], [5.472, 9.293, 7.244], [10.434, 9.96, 7.977], [10.116, 1.738, 5.261], [1.162, 7.493, 3.98], [2.165, 9.568, 2.411], [2.623, 9.529, 10.38], [7.921, 1.414, 3.044], [4.139, 0.815, 8.459], [2.656, 4.69, 3.551], [6.401, 1.704, 0.125], [3.233, 10.536, 5.123], [6.586, 4.018, 3.489], [4.429, 2.069, 3.41], [4.213, 7.617, 5.167], [7.34, 10.05, 1.672], [6.14, 6.847, 2.743], [10.688, 0.282, 2.479], [8.402, 10.498, 5.905], [7.542, 10.745, 8.452], [1.344, 3.236, 1.141], [9.799, 3.363, 2.993], [3.147, 1.194, 1.336], [9.431, 1.749, 7.835], [1.778, 2.031, 3.768], [10.742, 8.618, 0.773], [7.638, 2.979, 5.629], [4.729, 9.009, 2.134], [3.995, 6.473, 8.412], [0.863, 7.419, 9.198], [0.554, 9.75, 5.073], [9.844, 5.457, 10.484], [0.594, 4.16, 5.453], [5.307, 4.38, 6.476], [6.302, 4.988, 0.126], [0.434, 7.072, 6.658], [2.81, 5.776, 6.262], [5.683, 1.298, 6.156], [1.213, 3.722, 8.095], [4.335, 4.441, 1.581], [8.591, 2.973, 0.474], [9.207, 0.144, 0.101], [0.088, 5.748, 2.06], [8.65, 7.649, 8.217], [3.297, 2.799, 5.936], [5.536, 9.74, 10.093], [2.339, 6.918, 1.385], [1.96, 5.297, 10.177], [4.637, 7.501, 0.069]], "Sn": [[0.576, 6.707, 0.291], [3.056, 3.026, 2.257], [1.743, 3.218, 9.96], [7.584, 1.403, 6.946]]}}, "structure_relaxed_by_dft": {"cubic_cell_side_angstrom": 10.741, "positions_angstrom": {"Ga": [[6.089, 8.696, 0.798], [5.451, 8.117, 3.887], [10.29, 5.636, 5.833], [10.693, 1.841, 3.475], [4.648, 6.249, 6.575], [2.38, 4.271, 5.297], [1.671, 6.085, 2.923], [5.841, 0.628, 9.416], [10.602, 3.011, 6.889], [6.157, 5.077, 1.993], [10.385, 8.074, 8.028], [8.167, 3.162, 3.811], [8.988, 9.176, 1.043], [3.21, 8.477, 1.086], [7.898, 1.233, 1.154], [9.325, 0.334, 9.064], [7.07, 3.356, 10.064], [2.262, 1.298, 5.372], [9.587, 4.379, 1.347], [4.869, 10.372, 5.948], [10.352, 0.117, 6.193], [0.432, 9.197, 3.253]], "In": [[7.758, 10.189, 3.814], [8.28, 6.875, 3.309], [7.529, 4.917, 6.718], [4.169, 5.429, 10.435], [2.127, 10.735, 8.502], [3.947, 0.069, 2.937], [7.987, 6.246, 9.881], [5.406, 3.002, 4.864], [2.172, 8.304, 5.61], [7.358, 8.545, 6.818], [1.314, 0.123, 0.866], [4.447, 2.791, 7.758], [4.224, 8.541, 8.904], [1.833, 5.866, 8.102]], "O": [[6.42, 2.339, 8.442], [8.118, 5.383, 1.907], [7.49, 4.633, 8.758], [2.636, 8.976, 7.52], [9.311, 8.734, 2.974], [1.219, 1.112, 6.871], [7.753, 7.904, 0.342], [6.429, 6.673, 6.857], [3.697, 3.473, 9.545], [7.265, 8.241, 4.67], [9.575, 4.582, 7.181], [8.716, 5.694, 4.929], [5.613, 10.083, 4.226], [1.037, 1.248, 9.802], [5.467, 9.274, 7.244], [10.433, 9.951, 7.981], [10.092, 1.753, 5.259], [1.164, 7.476, 3.98], [2.156, 9.55, 2.41], [2.613, 9.512, 10.347], [7.928, 1.427, 3.062], [4.119, 0.801, 8.439], [2.669, 4.669, 3.533], [6.378, 1.697, 0.148], [3.219, 10.492, 5.102], [6.556, 4.019, 3.484], [4.425, 2.056, 3.386], [4.212, 7.597, 5.156], [7.325, 10.032, 1.685], [6.134, 6.856, 2.691], [10.648, 0.271, 2.482], [8.381, 10.481, 5.911], [7.54, 10.739, 8.462], [1.296, 3.226, 1.145], [9.793, 3.377, 2.99], [3.114, 1.188, 1.312], [9.41, 1.769, 7.824], [1.774, 2.024, 3.748], [10.739, 8.616, 0.749], [7.627, 2.984, 5.636], [4.713, 8.997, 2.138], [3.971, 6.453, 8.4], [0.871, 7.407, 9.178], [0.551, 9.736, 5.075], [9.848, 5.431, 10.443], [0.59, 4.149, 5.408], [5.293, 4.379, 6.466], [6.274, 4.982, 0.095], [0.428, 7.083, 6.626], [2.794, 5.769, 6.24], [5.674, 1.299, 6.141], [1.234, 3.708, 8.06], [4.319, 4.421, 1.565], [8.589, 2.953, 0.463], [9.213, 0.152, 0.126], [0.066, 5.76, 2.067], [8.631, 7.637, 8.216], [3.3, 2.776, 5.918], [5.536, 9.706, 10.081], [2.338, 6.892, 1.38], [1.947, 5.279, 10.162], [4.631, 7.476, 0.071]], "Sn": [[0.577, 6.697, 0.29], [3.038, 3.011, 2.238], [1.714, 3.209, 9.94], [7.564, 1.411, 6.948]]}}, "run_times": ["r²SCAN response to a field in our DFT code, 4 runs (97 to 102 atoms): 26 to 33 s each on one H100."]}